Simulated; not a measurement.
{"material": "Rh(001) on LiNbO₃(11−20) (lithium niobate structure)", "family": "metal films on oxides and halides", "design": {"metal": "Rh(001)", "substrate": "LiNbO3(11-20)"}, "interface": "Rh(001) on LiNbO₃(11−20) (lithium niobate structure)", "metal_structure": "fcc", "model": "A clean film on a clean face, at 0 K. It is strained to a common cell with at least six of its atoms to a layer, and never to a smaller one or a multiple of that, even where the two lattices match, so it usually meets the face at many different sites. The work of adhesion is the work to part them, or twice the metal's surface energy if that is less. The contact angle follows from it by the Young–Dupré equation.", "method": "r²SCAN+rVV10 with PAW at 450 eV, in the DFT code. The learned potential PET-MAD searched for the face's reconstruction and the film's placing, and DFT relaxed the lowest that it found, with the ceramic's lower half held and the film's outer layers rigid. There is no dipole correction. Each material's crystal and surface energy, and an insulator's band edges, were calculated once beforehand, and aren't among this design's timed runs.", "check_against_measurements": {"summary": "The work of adhesion was compared with published wetting, mostly read at second hand (Harding 1970, Ogino 1973, Li 1992, Gladkikh 2015, and others). Nearly all is of liquid drops, whose works were divided by 0.78, the median ratio of the liquids' measured tensions to the calculated surface energies. On 46 pairs, changes were 0.73 J/m² off, against 0.84 for predicting none, but changes of substrate alone were no better than predicting none, and Fe, Co and Ni on silica came out about 1 J/m² too low. So the least change is supported only for a change of metal. A single contact angle, fitted to all pairs, does better, at 0.60. Pairs that reacted in the laboratory were left out, though some are allowed here, such as Ti on MgO. The angle was not scored, and the height and the barrier are unchecked. Three pairs that were found later, on Y₂O₃ and BaTiO₃, were missed by 0.4 to 0.6 J/m², and leave those figures nearly as they are. Only 16 of the listed crystals were compared, so the rest are unchecked, as are films of Sb, Bi and compounds.", "properties": {"work of adhesion": {"bar": "missed, with an error in a change of 0.73 J/m² where at most 0.45 was allowed, and 73% of signs right where 80% were needed", "least_change_taken_as_resolved": "0.8 J/m²"}}, "failed": {"a work of adhesion's change between two substrates": "an error in a change of 0.68 J/m², against a bar of 0.45 and 0.60 for predicting no change"}}, "warnings": ["There is no Hubbard U, and no spin unless the metal is a magnet, so electrons that pass to the oxide's cations are poorly described."], "work_of_adhesion_J_per_m2": 1.55, "work_to_part_J_per_m2": 1.55, "work_to_part_before_sides_relax_J_per_m2": 2.69, "work_to_part_by_PET_MAD_J_per_m2": 0.9, "contact_angle_degrees": 120, "metal_surface_energy_J_per_m2": 3.08, "ceramic_surface_energy_mean_of_both_faces_J_per_m2": 1.41, "first_layer_above_highest_ceramic_atom_angstrom": 1.55, "first_layer_to_nearest_ceramic_atom": {"Rh–O": {"least_angstrom": 2.02, "mean_angstrom": 2.22}, "Rh–Li": {"least_angstrom": 2.78, "mean_angstrom": 3.24}, "Rh–Nb": {"least_angstrom": 2.62, "mean_angstrom": 3.09}}, "in_the_top_angstrom_of_a_cell_of_the_bare_face": "3 O, 2 Li and 2 Nb", "area_angstrom2": 81.8, "film_principal_strains": [0.0501, -0.0135], "angle_as_laid_between_film_shortest_in_plane_bond_and_face_shortest_repeat_degrees": 14.9, "k_mesh": [3, 3, 1], "electron_barrier_with_HSE06_edges_eV": 1.32, "ceramic_HSE06_gap_on_its_mesh_eV": 5.07, "barrier_range_over_the_middle_atoms_eV": 0.81, "barrier_definition": "The bulk's HSE06 conduction edge, lined up on the electrostatic potential at the slab's middle atoms, less the slab's r²SCAN+rVV10 Fermi level. The range is the span of those atoms' line-ups. That span is between single sites of a thin, relaxed slab, and isn't the mean's error. In 173 test designs the innermost atoms alone moved the mean by at most about 0.25 eV.", "bulk_HSE06_and_r2SCAN_edges_seconds_on_16_CPUs": 8, "crystals": ["LiNbO₃ is indexed in R3c, with a = 5.114 Å, c = 13.845 Å, as DFT relaxed it. It started from the Crystallography Open Database's entry 2101175, which PET-MAD relaxed first."], "structure_relaxed_by_PET_MAD": {"cell_angstrom": [[-6.98, 5.455, 0.0], [-8.01, -5.455, 0.0], [0.0, 0.0, 27.8]], "elements": ["O", "O", "O", "O", "O", "O", "Li", "Li", "Li", "Li", "Nb", "Nb", "Nb", "Nb", "O", "O", "O", "O", "O", "O", "O", "O", "O", "O", "O", "O", "Li", "Li", "Li", "Li", "Nb", "Nb", "Nb", "Nb", "O", "O", "O", "O", "O", "O", "O", "O", "O", "O", "O", "O", "Li", "Li", "Li", "Li", "Nb", "Nb", "Nb", "Nb", "O", "O", "O", "O", "O", "O", "O", "O", "O", "O", "O", "O", "Li", "Li", "Li", "Li", "Nb", "Nb", "Nb", "Nb", "O", "O", "O", "O", "O", "O", "Rh", "Rh", "Rh", "Rh", "Rh", "Rh", "Rh", "Rh", "Rh", "Rh", "Rh", "Rh", "Rh", "Rh", "Rh", "Rh", "Rh", "Rh", "Rh", "Rh", "Rh", "Rh", "Rh", "Rh", "Rh", "Rh", "Rh", "Rh", "Rh", "Rh", "Rh", "Rh", "Rh", "Rh", "Rh", "Rh", "Rh", "Rh", "Rh", "Rh", "Rh", "Rh", "Rh", "Rh"], "positions_angstrom": [[-4.633, 1.416, 5.5], [-12.128, 1.416, 5.5], [-9.131, -0.36, 5.59], [-1.636, -0.36, 5.59], [-6.816, 3.083, 5.725], [-7.332, -2.372, 5.725], [-7.357, 0.466, 6.167], [-7.872, -4.988, 6.167], [-3.502, 0.106, 6.216], [-10.997, 0.106, 6.216], [-9.098, -1.906, 6.498], [-8.583, 3.549, 6.498], [-5.017, 2.871, 6.416], [-5.532, -2.584, 6.416], [-11.084, -1.994, 6.51], [-3.589, -1.994, 6.51], [-13.32, -0.501, 7.259], [-5.825, -0.501, 7.259], [-8.891, -3.874, 7.388], [-8.376, 1.581, 7.388], [-8.597, -1.205, 8.132], [-8.082, 4.25, 8.132], [-5.418, 2.232, 8.112], [-5.934, -3.222, 8.112], [-3.365, 0.577, 8.302], [-10.86, 0.577, 8.302], [-3.597, 2.664, 9.195], [-4.112, -2.791, 9.195], [-7.146, 2.773, 9.07], [-7.661, -2.682, 9.07], [-5.379, 0.254, 8.887], [-12.874, 0.254, 8.887], [-1.577, 0.672, 8.903], [-9.072, 0.672, 8.903], [-7.087, 0.601, 9.646], [-7.602, -4.854, 9.646], [-9.742, -3.182, 9.888], [-9.227, 2.273, 9.888], [-12.328, -1.161, 9.973], [-4.833, -1.161, 9.973], [-4.602, 1.585, 10.57], [-12.099, 1.587, 10.571], [-9.479, -0.434, 10.678], [-2.0, -0.44, 10.665], [-6.85, 3.317, 10.935], [-7.357, -2.143, 10.944], [-7.469, 0.22, 11.511], [-14.849, 0.152, 11.51], [-3.84, -0.021, 11.394], [-11.306, 0.056, 11.484], [-9.319, -2.093, 11.567], [-8.847, 3.337, 11.56], [-5.086, 3.084, 11.576], [-5.608, -2.418, 11.613], [-11.074, -2.186, 12.17], [-3.647, -2.049, 12.201], [-13.157, -0.458, 12.45], [-5.782, -0.384, 12.436], [-8.83, -3.875, 12.613], [-8.384, 1.649, 12.622], [-8.682, -1.124, 13.257], [-8.126, 4.241, 13.186], [-5.446, 2.32, 13.255], [-5.999, -3.218, 13.262], [-3.344, 0.664, 13.721], [-10.83, 0.722, 13.319], [-11.209, -2.824, 14.009], [-11.072, 2.81, 14.042], [-7.196, 2.773, 14.004], [-7.691, -2.6, 14.106], [-5.335, 0.385, 14.076], [-12.616, 0.223, 14.157], [-1.447, 0.478, 14.052], [-9.107, 0.584, 14.124], [-7.117, 0.855, 14.77], [-7.497, -5.282, 14.716], [-9.355, -3.338, 15.158], [-9.56, 2.356, 15.094], [-11.839, -1.329, 14.782], [-5.07, -1.273, 14.861], [-16.648, 0.722, 16.712], [-14.027, -0.21, 16.681], [-11.356, -1.242, 16.73], [-15.676, 3.255, 16.72], [-20.134, -0.752, 16.789], [-17.388, -1.74, 16.643], [-14.844, -2.726, 16.831], [-19.278, 1.73, 16.786], [-12.96, 2.194, 16.726], [-18.408, -4.277, 16.544], [-22.806, 0.238, 16.63], [-17.477, 2.52, 18.577], [-14.778, 1.506, 18.561], [-12.135, 0.516, 18.514], [-9.528, -0.483, 18.496], [-20.964, 0.982, 18.582], [-18.332, -0.021, 18.521], [-15.769, -0.973, 18.553], [-13.128, -1.939, 18.563], [-21.954, -1.476, 18.534], [-19.26, -2.489, 18.574], [-16.633, -3.475, 18.573], [-16.586, 0.755, 20.406], [-13.954, -0.237, 20.406], [-11.322, -1.229, 20.406], [-15.671, 3.234, 20.406], [-20.133, -0.733, 20.406], [-17.502, -1.725, 20.406], [-14.87, -2.716, 20.406], [-19.218, 1.746, 20.406], [-13.039, 2.242, 20.406], [-18.417, -4.204, 20.406], [-22.765, 0.259, 20.406], [-17.444, 2.49, 22.3], [-14.812, 1.498, 22.3], [-12.181, 0.507, 22.3], [-9.549, -0.485, 22.3], [-20.992, 1.002, 22.3], [-18.36, 0.011, 22.3], [-15.728, -0.981, 22.3], [-13.096, -1.973, 22.3], [-21.907, -1.477, 22.3], [-19.275, -2.469, 22.3], [-16.643, -3.46, 22.3]]}, "structure_relaxed_by_DFT": {"cell_angstrom": [[-6.98, 5.455, 0.0], [-8.01, -5.455, 0.0], [0.0, 0.0, 27.8]], "elements": ["O", "O", "O", "O", "O", "O", "Li", "Li", "Li", "Li", "Nb", "Nb", "Nb", "Nb", "O", "O", "O", "O", "O", "O", "O", "O", "O", "O", "O", "O", "Li", "Li", "Li", "Li", "Nb", "Nb", "Nb", "Nb", "O", "O", "O", "O", "O", "O", "O", "O", "O", "O", "O", "O", "Li", "Li", "Li", "Li", "Nb", "Nb", "Nb", "Nb", "O", "O", "O", "O", "O", "O", "O", "O", "O", "O", "O", "O", "Li", "Li", "Li", "Li", "Nb", "Nb", "Nb", "Nb", "O", "O", "O", "O", "O", "O", "Rh", "Rh", "Rh", "Rh", "Rh", "Rh", "Rh", "Rh", "Rh", "Rh", "Rh", "Rh", "Rh", "Rh", "Rh", "Rh", "Rh", "Rh", "Rh", "Rh", "Rh", "Rh", "Rh", "Rh", "Rh", "Rh", "Rh", "Rh", "Rh", "Rh", "Rh", "Rh", "Rh", "Rh", "Rh", "Rh", "Rh", "Rh", "Rh", "Rh", "Rh", "Rh", "Rh", "Rh"], "positions_angstrom": [[-4.633, 1.416, 5.5], [-12.128, 1.416, 5.5], [-9.131, -0.36, 5.59], [-1.636, -0.36, 5.59], [-6.816, 3.083, 5.725], [-7.332, -2.372, 5.725], [-7.357, 0.466, 6.167], [-7.872, -4.988, 6.167], [-3.502, 0.106, 6.216], [-10.997, 0.106, 6.216], [-9.098, -1.906, 6.498], [-8.583, 3.549, 6.498], [-5.017, 2.871, 6.416], [-5.532, -2.584, 6.416], [-11.084, -1.994, 6.51], [-3.589, -1.994, 6.51], [-13.32, -0.501, 7.259], [-5.825, -0.501, 7.259], [-8.891, -3.874, 7.388], [-8.376, 1.581, 7.388], [-8.597, -1.205, 8.132], [-8.082, 4.25, 8.132], [-5.418, 2.232, 8.112], [-5.934, -3.222, 8.112], [-3.365, 0.577, 8.302], [-10.86, 0.577, 8.302], [-3.597, 2.664, 9.195], [-4.112, -2.791, 9.195], [-7.146, 2.773, 9.07], [-7.661, -2.682, 9.07], [-5.379, 0.254, 8.887], [-12.874, 0.254, 8.887], [-1.577, 0.672, 8.903], [-9.072, 0.672, 8.903], [-7.087, 0.601, 9.646], [-7.602, -4.854, 9.646], [-9.742, -3.182, 9.888], [-9.227, 2.273, 9.888], [-12.328, -1.161, 9.973], [-4.833, -1.161, 9.973], [-4.61, 1.577, 10.538], [-12.095, 1.572, 10.526], [-9.486, -0.434, 10.641], [-2.01, -0.443, 10.632], [-6.85, 3.298, 10.918], [-7.36, -2.142, 10.909], [-7.408, 0.227, 11.561], [-14.828, 0.138, 11.531], [-3.857, 0.019, 11.459], [-11.335, 0.047, 11.493], [-9.306, -2.068, 11.593], [-8.858, 3.346, 11.561], [-5.099, 3.074, 11.588], [-5.622, -2.431, 11.594], [-11.074, -2.204, 12.144], [-3.653, -2.087, 12.196], [-13.162, -0.533, 12.469], [-5.754, -0.49, 12.483], [-8.862, -3.875, 12.556], [-8.388, 1.66, 12.588], [-8.65, -1.083, 13.208], [-8.102, 4.266, 13.126], [-5.42, 2.179, 13.212], [-6.026, -3.312, 13.174], [-3.363, 0.536, 13.735], [-10.84, 0.668, 13.338], [-11.307, -2.904, 13.919], [-11.142, 2.835, 14.038], [-7.158, 2.774, 13.908], [-7.534, -2.442, 14.131], [-5.317, 0.302, 14.16], [-12.593, 0.203, 14.21], [-1.409, 0.506, 14.03], [-9.098, 0.649, 14.127], [-7.116, 0.925, 14.712], [-7.529, -5.27, 14.651], [-9.373, -3.232, 15.063], [-9.551, 2.462, 14.997], [-11.956, -1.452, 14.744], [-5.504, -1.498, 14.935], [-16.642, 0.904, 16.624], [-13.983, -0.021, 16.612], [-11.345, -1.039, 16.624], [-15.723, 3.459, 16.595], [-20.066, -0.492, 16.642], [-17.421, -1.56, 16.549], [-14.844, -2.525, 16.734], [-19.258, 1.93, 16.704], [-12.943, 2.399, 16.525], [-18.413, -4.091, 16.495], [-22.791, 0.415, 16.585], [-17.463, 2.693, 18.49], [-14.759, 1.698, 18.449], [-12.158, 0.737, 18.406], [-9.559, -0.306, 18.421], [-20.955, 1.164, 18.48], [-18.333, 0.162, 18.429], [-15.77, -0.788, 18.457], [-13.122, -1.749, 18.467], [-21.962, -1.289, 18.432], [-19.254, -2.302, 18.478], [-16.637, -3.293, 18.468], [-16.584, 0.942, 20.307], [-13.952, -0.05, 20.307], [-11.32, -1.042, 20.307], [-15.668, 3.421, 20.307], [-20.131, -0.546, 20.307], [-17.5, -1.537, 20.307], [-14.868, -2.529, 20.307], [-19.216, 1.934, 20.307], [-13.037, 2.43, 20.307], [-18.415, -4.017, 20.307], [-22.763, 0.446, 20.307], [-17.442, 2.677, 22.201], [-14.81, 1.686, 22.201], [-12.178, 0.694, 22.201], [-9.547, -0.298, 22.201], [-20.989, 1.19, 22.201], [-18.358, 0.198, 22.201], [-15.726, -0.794, 22.201], [-13.094, -1.785, 22.201], [-21.905, -1.29, 22.201], [-19.273, -2.281, 22.201], [-16.641, -3.273, 22.201]]}, "run_times": ["search of a film's placings with PET-MAD (124 atoms): 232 s on 16 vCPUs (AMD EPYC).", "r²SCAN+rVV10 relaxation of a slab, 5 runs (44 to 124 atoms): 26 to 752 s each on 16 vCPUs (AMD EPYC).", "r²SCAN+rVV10 levels of a slab (124 atoms): 74 s on 16 vCPUs (AMD EPYC)."]}